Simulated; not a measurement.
{"material": "amorphous Al₀.₇Ta₀.₃O₁.₃₁N₀.₃₃ on GaN", "family": "amorphous insulators on GaN and silicon carbide", "design": {"channel": "GaN", "host": "Al", "guest": "Ta", "share": 0.3, "nitrogen": 0.2}, "what": "one periodic stack of amorphous Al₀.₇Ta₀.₃O₁.₃₁N₀.₃₃ and GaN(0001), with two interfaces", "formula": "Al33Ga120Ta14H18N137O68", "method": "Quenched from the melt with the learned potential PET-MAD, and partly relaxed in r²SCAN with the channel's inner planes held. The barriers use this stack's line-up, HSE06 edges for the channel, and dielectric-dependent PBE0 edges for the vibrating glass. The channel is two mirrored halves, whose backs are capped with hydrogen and face each other across a gap.", "check_against_measurements": {"summary": "Barriers for holes were compared with 18 photoemission values from three groups, mostly of simple oxides on GaN. A change of insulator within one group's values was 0.63 eV off, against 1.03 eV for predicting no change, but among the metal oxides alone it was hardly better than predicting no change. Barriers for electrons failed the same check (1.6 eV off, no better than no change), and oxynitrides, the interface's own dipole and the other properties are unchecked.", "properties": {"barrier for holes": {"bar": "missed, with an error in a change of 0.63 eV, where 0.5 was allowed and predicting no change gives 1.03", "least_change_taken_as_resolved": "0.65 eV"}}, "failed": {"barrier for electrons": "an error in a change of 1.63 eV, against a bar of 0.50 and 1.60 for predicting no change"}}, "known_limit": "Against 12 measured cases on GaN and SiC, ten of this method's conduction edges were within about 0.8 eV, as often high as low. MgO's was about 3 eV too low, and that of an oxide of Al and Ti 1.5 eV too high. So a change in the barrier for electrons between insulators was no better than predicting none.", "caveats": ["By our own rule, a cell is partly crystallised if its cations' strongest Bragg peak is over half a perfect crystal's. Glassy ones have 0.15 to 0.4 of it, and some lie between.", "The hybrid's gaps of these glasses can miss those of real films by about 2 eV either way. Silica's is 9.9 eV against a measured 8.9 (Afanas'ev and Stesmans, 2000), and MgO's barriers on GaN are 2.3 eV for holes and 0.1 for electrons, against a measured 1.2 and 2.8 (Supardan and colleagues, 2019)."], "against_photoemission": "This very pair wasn't compared. In the check's Al₂O₃ on GaN, the insulator's conduction edge over the channel's valence edge is 0.13 eV above the median of 3 series of measurements (whose values span 0.8 eV), and the barrier for holes is within 0.1 eV of the median of 2 series of measurements (whose values span 0.8 eV). Nitrogen moves the valence edge, and this design may miss by another amount.", "quench_ps": 13.8, "partly_crystallised": false, "strongest_bragg_peak_of_the_cations": 0.225, "barriers_ev": {"electrons": 1.207, "holes": 1.069}, "r2scan_gap_at_one_k_point_ev": 2.221, "largest_force_left_ev_angstrom": 0.14, "structure_from_learned_potential": {"lattice_angstrom": [[9.567, 5.524, 0.0], [-9.567, 5.524, 0.0], [0.0, 0.0, 45.845]], "sites_fractional": [["Ga", 0.0058, 0.5056, 0.61], ["Ga", 0.1754, 0.8374, 0.6117], ["Ga", 0.0132, 0.0019, 0.6131], ["Ga", 0.1702, 0.3299, 0.6102], ["Ga", 0.3372, 0.6666, 0.6111], ["Ga", 0.3448, 0.1696, 0.6133], ["Ga", 0.505, 0.505, 0.6088], ["Ga", 0.6784, 0.8415, 0.615], ["Ga", 0.5167, 0.0084, 0.6146], ["Ga", 0.6759, 0.3389, 0.609], ["Ga", 0.8377, 0.6757, 0.6122], ["Ga", 0.845, 0.1691, 0.6131], ["N", 0.1738, 0.671, 0.5974], ["N", 0.3455, 0.0026, 0.5987], ["N", 0.1775, 0.1674, 0.5976], ["N", 0.335, 0.5, 0.5969], ["N", 0.5071, 0.8357, 0.6002], ["N", 0.5063, 0.3373, 0.5978], ["N", 0.6712, 0.6738, 0.5974], ["N", 0.8437, 0.0018, 0.5982], ["N", 0.6801, 0.1734, 0.5973], ["N", 0.8396, 0.5081, 0.5972], ["N", 0.008, 0.8345, 0.5977], ["N", 0.0066, 0.3383, 0.5981], ["Ga", 0.1677, 0.6678, 0.555], ["Ga", 0.3354, 0.0004, 0.556], ["Ga", 0.1678, 0.1657, 0.5554], ["Ga", 0.3329, 0.5, 0.5547], ["Ga", 0.5019, 0.8344, 0.5565], ["Ga", 0.4998, 0.3329, 0.555], ["Ga", 0.668, 0.6689, 0.5552], ["Ga", 0.8344, 0.9997, 0.556], ["Ga", 0.6684, 0.1667, 0.5553], ["Ga", 0.8341, 0.5016, 0.5549], ["Ga", 0.001, 0.8336, 0.5555], ["Ga", 0.9999, 0.3331, 0.5554], ["N", 0.0, 0.5, 0.5414], ["N", 0.1667, 0.8333, 0.5414], ["N", 0.0, 0.0, 0.5414], ["N", 0.1667, 0.3333, 0.5414], ["N", 0.3333, 0.6667, 0.5414], ["N", 0.3333, 0.1667, 0.5414], ["N", 0.5, 0.5, 0.5414], ["N", 0.6667, 0.8333, 0.5414], ["N", 0.5, 0.0, 0.5414], ["N", 0.6667, 0.3333, 0.5414], ["N", 0.8333, 0.6667, 0.5414], ["N", 0.8333, 0.1667, 0.5414], ["Ga", 0.0, 0.5, 0.4987], ["Ga", 0.1667, 0.8333, 0.4987], ["Ga", 0.0, 0.0, 0.4987], ["Ga", 0.1667, 0.3333, 0.4987], ["Ga", 0.3333, 0.6667, 0.4987], ["Ga", 0.3333, 0.1667, 0.4987], ["Ga", 0.5, 0.5, 0.4987], ["Ga", 0.6667, 0.8333, 0.4987], ["Ga", 0.5, 0.0, 0.4987], ["Ga", 0.6667, 0.3333, 0.4987], ["Ga", 0.8333, 0.6667, 0.4987], ["Ga", 0.8333, 0.1667, 0.4987], ["N", 0.1667, 0.6667, 0.4847], ["N", 0.3333, 1.0, 0.4847], ["N", 0.1667, 0.1667, 0.4847], ["N", 0.3333, 0.5, 0.4847], ["N", 0.5, 0.8333, 0.4847], ["N", 0.5, 0.3333, 0.4847], ["N", 0.6667, 0.6667, 0.4847], ["N", 0.8333, 1.0, 0.4847], ["N", 0.6667, 0.1667, 0.4847], ["N", 0.8333, 0.5, 0.4847], ["N", 0.0, 0.8333, 0.4847], ["N", 1.0, 0.3333, 0.4847], ["Ga", 0.1667, 0.6667, 0.4421], ["Ga", 0.3333, 1.0, 0.4421], ["Ga", 0.1667, 0.1667, 0.4421], ["Ga", 0.3333, 0.5, 0.4421], ["Ga", 0.5, 0.8333, 0.4421], ["Ga", 0.5, 0.3333, 0.4421], ["Ga", 0.6667, 0.6667, 0.4421], ["Ga", 0.8333, 1.0, 0.4421], ["Ga", 0.6667, 0.1667, 0.4421], ["Ga", 0.8333, 0.5, 0.4421], ["Ga", 0.0, 0.8333, 0.4421], ["Ga", 1.0, 0.3333, 0.4421], ["N", 0.0, 0.5, 0.4281], ["N", 0.1667, 0.8333, 0.4281], ["N", 0.0, 0.0, 0.4281], ["N", 0.1667, 0.3333, 0.4281], ["N", 0.3333, 0.6667, 0.4281], ["N", 0.3333, 0.1667, 0.4281], ["N", 0.5, 0.5, 0.4281], ["N", 0.6667, 0.8333, 0.4281], ["N", 0.5, 0.0, 0.4281], ["N", 0.6667, 0.3333, 0.4281], ["N", 0.8333, 0.6667, 0.4281], ["N", 0.8333, 0.1667, 0.4281], ["Ga", 0.0, 0.5, 0.3854], ["Ga", 0.1667, 0.8333, 0.3854], ["Ga", 0.0, 0.0, 0.3854], ["Ga", 0.1667, 0.3333, 0.3854], ["Ga", 0.3333, 0.6667, 0.3854], ["Ga", 0.3333, 0.1667, 0.3854], ["Ga", 0.5, 0.5, 0.3854], ["Ga", 0.6667, 0.8333, 0.3854], ["Ga", 0.5, 0.0, 0.3854], ["Ga", 0.6667, 0.3333, 0.3854], ["Ga", 0.8333, 0.6667, 0.3854], ["Ga", 0.8333, 0.1667, 0.3854], ["N", 0.1667, 0.6667, 0.3714], ["N", 0.3333, 1.0, 0.3714], ["N", 0.1667, 0.1667, 0.3714], ["N", 0.3333, 0.5, 0.3714], ["N", 0.5, 0.8333, 0.3714], ["N", 0.5, 0.3333, 0.3714], ["N", 0.6667, 0.6667, 0.3714], ["N", 0.8333, 1.0, 0.3714], ["N", 0.6667, 0.1667, 0.3714], ["N", 0.8333, 0.5, 0.3714], ["N", 0.0, 0.8333, 0.3714], ["N", 1.0, 0.3333, 0.3714], ["H", 0.3333, 1.0, 0.3492], ["H", 0.1667, 0.1667, 0.3492], ["H", 0.3333, 0.5, 0.3492], ["H", 0.5, 0.8333, 0.3492], ["H", 0.6667, 0.6667, 0.3492], ["H", 0.6667, 0.1667, 0.3492], ["H", 0.8333, 0.5, 0.3492], ["H", 0.0, 0.8333, 0.3492], ["H", 1.0, 0.3333, 0.3492], ["Ga", 0.002, 0.5009, 0.0031], ["Ga", 0.1677, 0.8373, 0.9971], ["Ga", 0.0009, 0.0027, 0.0024], ["Ga", 0.1631, 0.3314, 0.9974], ["Ga", 0.3342, 0.6622, 0.9974], ["Ga", 0.3385, 0.1676, 0.0003], ["Ga", 0.4966, 0.4992, 0.0022], ["Ga", 0.6678, 0.8362, 0.9986], ["Ga", 0.5015, 0.9946, 0.9988], ["Ga", 0.6669, 0.3354, 0.0004], ["Ga", 0.8334, 0.6698, 0.0021], ["Ga", 0.8288, 0.1618, 0.9999], ["N", 0.1725, 0.6731, 0.0123], ["N", 0.3346, 0.998, 0.0128], ["N", 0.1718, 0.1698, 0.0132], ["N", 0.3277, 0.4973, 0.0141], ["N", 0.4984, 0.8287, 0.0133], ["N", 0.4997, 0.3336, 0.0153], ["N", 0.6649, 0.6679, 0.0138], ["N", 0.8326, 0.0003, 0.0153], ["N", 0.663, 0.1648, 0.0133], ["N", 0.8338, 0.503, 0.0156], ["N", 0.0042, 0.8342, 0.0142], ["N", 0.9976, 0.3289, 0.0145], ["Ga", 0.1689, 0.6688, 0.0558], ["Ga", 0.3335, 0.9993, 0.0559], ["Ga", 0.1682, 0.1684, 0.0562], ["Ga", 0.3316, 0.4996, 0.0563], ["Ga", 0.4997, 0.8323, 0.0559], ["Ga", 0.5001, 0.3332, 0.0571], ["Ga", 0.6664, 0.6674, 0.0566], ["Ga", 0.8327, 0.0001, 0.057], ["Ga", 0.6662, 0.1663, 0.0562], ["Ga", 0.833, 0.5001, 0.0573], ["Ga", 0.0016, 0.8333, 0.0568], ["Ga", 0.9999, 0.3318, 0.0566], ["N", 0.0, 0.5, 0.0706], ["N", 0.1667, 0.8333, 0.0706], ["N", 0.0, 0.0, 0.0706], ["N", 0.1667, 0.3333, 0.0706], ["N", 0.3333, 0.6667, 0.0706], ["N", 0.3333, 0.1667, 0.0706], ["N", 0.5, 0.5, 0.0706], ["N", 0.6667, 0.8333, 0.0706], ["N", 0.5, 0.0, 0.0706], ["N", 0.6667, 0.3333, 0.0706], ["N", 0.8333, 0.6667, 0.0706], ["N", 0.8333, 0.1667, 0.0706], ["Ga", 0.0, 0.5, 0.1133], ["Ga", 0.1667, 0.8333, 0.1133], ["Ga", 0.0, 0.0, 0.1133], ["Ga", 0.1667, 0.3333, 0.1133], ["Ga", 0.3333, 0.6667, 0.1133], ["Ga", 0.3333, 0.1667, 0.1133], ["Ga", 0.5, 0.5, 0.1133], ["Ga", 0.6667, 0.8333, 0.1133], ["Ga", 0.5, 0.0, 0.1133], ["Ga", 0.6667, 0.3333, 0.1133], ["Ga", 0.8333, 0.6667, 0.1133], ["Ga", 0.8333, 0.1667, 0.1133], ["N", 0.1667, 0.6667, 0.1273], ["N", 0.3333, 1.0, 0.1273], ["N", 0.1667, 0.1667, 0.1273], ["N", 0.3333, 0.5, 0.1273], ["N", 0.5, 0.8333, 0.1273], ["N", 0.5, 0.3333, 0.1273], ["N", 0.6667, 0.6667, 0.1273], ["N", 0.8333, 1.0, 0.1273], ["N", 0.6667, 0.1667, 0.1273], ["N", 0.8333, 0.5, 0.1273], ["N", 0.0, 0.8333, 0.1273], ["N", 1.0, 0.3333, 0.1273], ["Ga", 0.1667, 0.6667, 0.17], ["Ga", 0.3333, 1.0, 0.17], ["Ga", 0.1667, 0.1667, 0.17], ["Ga", 0.3333, 0.5, 0.17], ["Ga", 0.5, 0.8333, 0.17], ["Ga", 0.5, 0.3333, 0.17], ["Ga", 0.6667, 0.6667, 0.17], ["Ga", 0.8333, 1.0, 0.17], ["Ga", 0.6667, 0.1667, 0.17], ["Ga", 0.8333, 0.5, 0.17], ["Ga", 0.0, 0.8333, 0.17], ["Ga", 1.0, 0.3333, 0.17], ["N", 0.0, 0.5, 0.1839], ["N", 0.1667, 0.8333, 0.1839], ["N", 0.0, 0.0, 0.1839], ["N", 0.1667, 0.3333, 0.1839], ["N", 0.3333, 0.6667, 0.1839], ["N", 0.3333, 0.1667, 0.1839], ["N", 0.5, 0.5, 0.1839], ["N", 0.6667, 0.8333, 0.1839], ["N", 0.5, 0.0, 0.1839], ["N", 0.6667, 0.3333, 0.1839], ["N", 0.8333, 0.6667, 0.1839], ["N", 0.8333, 0.1667, 0.1839], ["Ga", 0.0, 0.5, 0.2266], ["Ga", 0.1667, 0.8333, 0.2266], ["Ga", 0.0, 0.0, 0.2266], ["Ga", 0.1667, 0.3333, 0.2266], ["Ga", 0.3333, 0.6667, 0.2266], ["Ga", 0.3333, 0.1667, 0.2266], ["Ga", 0.5, 0.5, 0.2266], ["Ga", 0.6667, 0.8333, 0.2266], ["Ga", 0.5, 0.0, 0.2266], ["Ga", 0.6667, 0.3333, 0.2266], ["Ga", 0.8333, 0.6667, 0.2266], ["Ga", 0.8333, 0.1667, 0.2266], ["N", 0.1667, 0.6667, 0.2406], ["N", 0.3333, 1.0, 0.2406], ["N", 0.1667, 0.1667, 0.2406], ["N", 0.3333, 0.5, 0.2406], ["N", 0.5, 0.8333, 0.2406], ["N", 0.5, 0.3333, 0.2406], ["N", 0.6667, 0.6667, 0.2406], ["N", 0.8333, 1.0, 0.2406], ["N", 0.6667, 0.1667, 0.2406], ["N", 0.8333, 0.5, 0.2406], ["N", 0.0, 0.8333, 0.2406], ["N", 1.0, 0.3333, 0.2406], ["H", 0.3333, 1.0, 0.2628], ["H", 0.1667, 0.1667, 0.2628], ["H", 0.3333, 0.5, 0.2628], ["H", 0.5, 0.8333, 0.2628], ["H", 0.6667, 0.6667, 0.2628], ["H", 0.6667, 0.1667, 0.2628], ["H", 0.8333, 0.5, 0.2628], ["H", 0.0, 0.8333, 0.2628], ["H", 1.0, 0.3333, 0.2628], ["O", 0.2193, 0.4852, 0.7488], ["N", 0.142, 0.3345, 0.9557], ["O", 0.3271, 0.1725, 0.8559], ["O", 0.1542, 0.8642, 0.8642], ["N", 0.3814, 0.1559, 0.6543], ["O", 0.3537, 0.4588, 0.6996], ["O", 0.3021, 0.9151, 0.8001], ["Al", 0.6445, 0.6576, 0.6659], ["Al", 0.4723, 0.0666, 0.8004], ["N", 0.5187, 0.4848, 0.8134], ["Al", 0.6513, 0.1045, 0.846], ["O", 0.4596, 0.4635, 0.9626], ["Al", 0.5, 0.3416, 0.9446], ["O", 0.3314, 0.6639, 0.8156], ["O", 0.891, 0.1554, 0.6515], ["N", 0.5918, 0.0562, 0.6531], ["Al", 0.9442, 0.0165, 0.8836], ["O", 0.4705, 0.2373, 0.8002], ["O", 0.0738, 0.1719, 0.7485], ["Ta", 0.0518, 0.0606, 0.7851], ["Al", 0.7602, 0.059, 0.7869], ["Al", 0.043, 0.1674, 0.6724], ["Al", 0.4908, 0.0402, 0.721], ["Al", 0.2594, 0.9175, 0.7606], ["O", 0.8183, 0.2264, 0.7018], ["O", 0.2135, 0.2308, 0.8007], ["O", 0.4679, 0.0417, 0.8444], ["Ta", 0.2389, 0.3528, 0.7297], ["O", 0.957, 0.4736, 0.7498], ["O", 0.8255, 0.4978, 0.701], ["O", 0.6913, 0.3586, 0.6503], ["O", 0.8939, 0.9213, 0.7586], ["N", 0.899, 0.0251, 0.6998], ["O", 0.1917, 0.8303, 0.6534], ["Al", 0.2307, 0.7299, 0.8018], ["Ta", 0.1233, 0.8428, 0.913], ["Al", 0.3781, 0.022, 0.9433], ["Ta", 0.9978, 0.7841, 0.8362], ["Al", 0.1337, 0.5804, 0.7382], ["O", 0.3308, 0.0023, 0.9057], ["O", 0.8225, 0.1645, 0.9591], ["O", 0.9944, 0.9845, 0.9633], ["Ta", 0.5616, 0.4173, 0.7728], ["N", 0.0409, 0.6601, 0.8126], ["N", 0.0239, 0.9337, 0.9074], ["Al", 0.7621, 0.7796, 0.7779], ["Al", 0.9703, 0.3223, 0.9475], ["N", 0.5962, 0.7007, 0.8514], ["Al", 0.4329, 0.6009, 0.8297], ["N", 0.9678, 0.6479, 0.9109], ["N", 0.6962, 0.8674, 0.9586], ["O", 0.2879, 0.6185, 0.6513], ["O", 0.2039, 0.7307, 0.7618], ["Al", 0.0752, 0.5517, 0.9044], ["Ta", 0.7987, 0.6305, 0.7239], ["Al", 0.165, 0.6639, 0.6673], ["O", 0.7269, 0.0061, 0.8537], ["O", 0.1633, 0.4396, 0.9008], ["N", 0.985, 0.488, 0.9629], ["O", 0.8097, 0.7331, 0.8107], ["Ta", 0.313, 0.4467, 0.9336], ["N", 0.7024, 0.8469, 0.6579], ["O", 0.6435, 0.1322, 0.9127], ["O", 0.6869, 0.407, 0.7461], ["Ta", 0.111, 0.375, 0.86], ["O", 0.9993, 0.5424, 0.6501], ["Al", 0.7659, 0.3299, 0.7218], ["O", 0.6463, 0.1013, 0.8056], ["O", 0.3892, 0.1704, 0.9601], ["O", 0.5831, 0.2134, 0.7059], ["Ta", 0.2311, 0.0148, 0.6753], ["O", 0.3467, 0.6366, 0.957], ["Al", 0.9283, 0.5647, 0.7786], ["O", 0.0748, 0.9423, 0.8113], ["Ta", 0.881, 0.4456, 0.8369], ["Al", 0.6827, 0.6061, 0.8345], ["Al", 0.8367, 0.5201, 0.6624], ["O", 0.3993, 0.3515, 0.7523], ["O", 0.921, 0.0885, 0.8039], ["O", 0.4922, 0.9697, 0.9576], ["O", 0.232, 0.7164, 0.9108], ["O", 0.9106, 0.3769, 0.9151], ["O", 0.5546, 0.8591, 0.9091], ["Al", 0.7395, 0.877, 0.8356], ["Al", 0.9162, 0.172, 0.7249], ["O", 0.3186, 0.966, 0.7059], ["Ta", 0.3598, 0.2942, 0.826], ["O", 0.1854, 0.3202, 0.6507], ["O", 0.0807, 0.2957, 0.7037], ["O", 0.0371, 0.1912, 0.8695], ["O", 0.1565, 0.6357, 0.7032], ["Al", 0.8869, 0.8753, 0.6732], ["O", 0.4218, 0.6057, 0.9063], ["N", 0.0509, 0.0033, 0.6537], ["O", 0.9024, 0.6862, 0.7589], ["O", 0.199, 0.8819, 0.9545], ["O", 0.7057, 0.4366, 0.9072], ["O", 0.0002, 0.3632, 0.8265], ["O", 0.6547, 0.6355, 0.7037], ["O", 0.4467, 0.0384, 0.7582], ["O", 0.9392, 0.8096, 0.7069], ["Al", 0.3913, 0.739, 0.9245], ["O", 0.8056, 0.1477, 0.7545], ["O", 0.1754, 0.1123, 0.7026], ["O", 0.6864, 0.8707, 0.7962], ["N", 0.8285, 0.5998, 0.8537], ["O", 0.6504, 0.6141, 0.7606], ["O", 0.7287, 0.7095, 0.9062], ["O", 0.0445, 0.517, 0.8664], ["Al", 0.6785, 0.0128, 0.9325], ["O", 0.4889, 0.5339, 0.6489], ["Al", 0.562, 0.1989, 0.6672], ["Al", 0.801, 0.6089, 0.8924], ["Al", 0.3202, 0.482, 0.664], ["Ta", 0.7143, 0.0233, 0.6784], ["O", 0.5876, 0.961, 0.7099], ["Al", 0.3329, 0.0209, 0.8672], ["Ta", 0.8463, 0.5159, 0.9454], ["O", 0.3829, 0.3389, 0.9168], ["O", 0.1456, 0.9827, 0.7545], ["Ta", 0.8464, 0.8673, 0.9396], ["O", 0.2985, 0.4287, 0.8453], ["O", 0.8947, 0.8947, 0.8542], ["N", 0.8128, 0.6701, 0.6537], ["O", 0.7836, 0.4459, 0.8012], ["Al", 0.0214, 0.9893, 0.7264], ["Al", 0.739, 0.2944, 0.8984], ["N", 0.6679, 0.3772, 0.9607], ["Al", 0.5879, 0.7305, 0.8919], ["O", 0.8298, 0.003, 0.9124], ["N", 0.7461, 0.2907, 0.858], ["O", 0.8484, 0.6867, 0.9603]]}, "structure_after_r2scan": {"lattice_angstrom": [[9.567, 5.524, 0.0], [-9.567, 5.524, 0.0], [0.0, 0.0, 45.845]], "sites_fractional": [["Ga", 0.0004, 0.5035, 0.6104], ["Ga", 0.1709, 0.8353, 0.6119], ["Ga", 0.0081, 0.9994, 0.6132], ["Ga", 0.1656, 0.3278, 0.6103], ["Ga", 0.3323, 0.6646, 0.6115], ["Ga", 0.3395, 0.1673, 0.6136], ["Ga", 0.5, 0.5028, 0.6092], ["Ga", 0.6736, 0.8394, 0.615], ["Ga", 0.5118, 0.0062, 0.6145], ["Ga", 0.6714, 0.3362, 0.6094], ["Ga", 0.8324, 0.6733, 0.6127], ["Ga", 0.8403, 0.1669, 0.6131], ["N", 0.1693, 0.6689, 0.5977], ["N", 0.3409, 0.001, 0.5989], ["N", 0.1732, 0.1655, 0.5978], ["N", 0.3307, 0.4984, 0.5971], ["N", 0.5025, 0.8336, 0.6003], ["N", 0.5019, 0.3353, 0.5981], ["N", 0.6663, 0.6714, 0.5976], ["N", 0.8395, 0.0, 0.5983], ["N", 0.676, 0.1713, 0.5975], ["N", 0.8348, 0.5057, 0.5974], ["N", 0.0036, 0.8322, 0.598], ["N", 0.0025, 0.3368, 0.5983], ["Ga", 0.1672, 0.6676, 0.5551], ["Ga", 0.3349, 0.0002, 0.5561], ["Ga", 0.1674, 0.1656, 0.5555], ["Ga", 0.3325, 0.4998, 0.5548], ["Ga", 0.5013, 0.834, 0.5565], ["Ga", 0.4993, 0.3328, 0.5552], ["Ga", 0.6674, 0.6686, 0.5554], ["Ga", 0.834, 0.9995, 0.556], ["Ga", 0.668, 0.1666, 0.5553], ["Ga", 0.8335, 0.5015, 0.555], ["Ga", 0.0003, 0.8333, 0.5556], ["Ga", 0.9995, 0.3331, 0.5554], ["N", 0.0, 0.5, 0.5414], ["N", 0.1667, 0.8333, 0.5414], ["N", 0.0, 0.0, 0.5414], ["N", 0.1667, 0.3333, 0.5414], ["N", 0.3333, 0.6667, 0.5414], ["N", 0.3333, 0.1667, 0.5414], ["N", 0.5, 0.5, 0.5414], ["N", 0.6667, 0.8333, 0.5414], ["N", 0.5, 0.0, 0.5414], ["N", 0.6667, 0.3333, 0.5414], ["N", 0.8333, 0.6667, 0.5414], ["N", 0.8333, 0.1667, 0.5414], ["Ga", 0.0, 0.5, 0.4987], ["Ga", 0.1667, 0.8333, 0.4987], ["Ga", 0.0, 0.0, 0.4987], ["Ga", 0.1667, 0.3333, 0.4987], ["Ga", 0.3333, 0.6667, 0.4987], ["Ga", 0.3333, 0.1667, 0.4987], ["Ga", 0.5, 0.5, 0.4987], ["Ga", 0.6667, 0.8333, 0.4987], ["Ga", 0.5, 0.0, 0.4987], ["Ga", 0.6667, 0.3333, 0.4987], ["Ga", 0.8333, 0.6667, 0.4987], ["Ga", 0.8333, 0.1667, 0.4987], ["N", 0.1667, 0.6667, 0.4847], ["N", 0.3333, 1.0, 0.4847], ["N", 0.1667, 0.1667, 0.4847], ["N", 0.3333, 0.5, 0.4847], ["N", 0.5, 0.8333, 0.4847], ["N", 0.5, 0.3333, 0.4847], ["N", 0.6667, 0.6667, 0.4847], ["N", 0.8333, 1.0, 0.4847], ["N", 0.6667, 0.1667, 0.4847], ["N", 0.8333, 0.5, 0.4847], ["N", 0.0, 0.8333, 0.4847], ["N", 1.0, 0.3333, 0.4847], ["Ga", 0.1667, 0.6667, 0.4421], ["Ga", 0.3333, 1.0, 0.4421], ["Ga", 0.1667, 0.1667, 0.4421], ["Ga", 0.3333, 0.5, 0.4421], ["Ga", 0.5, 0.8333, 0.4421], ["Ga", 0.5, 0.3333, 0.4421], ["Ga", 0.6667, 0.6667, 0.4421], ["Ga", 0.8333, 1.0, 0.4421], ["Ga", 0.6667, 0.1667, 0.4421], ["Ga", 0.8333, 0.5, 0.4421], ["Ga", 0.0, 0.8333, 0.4421], ["Ga", 1.0, 0.3333, 0.4421], ["N", 0.0, 0.5, 0.4281], ["N", 0.1667, 0.8333, 0.4281], ["N", 0.0, 0.0, 0.4281], ["N", 0.1667, 0.3333, 0.4281], ["N", 0.3333, 0.6667, 0.4281], ["N", 0.3333, 0.1667, 0.4281], ["N", 0.5, 0.5, 0.4281], ["N", 0.6667, 0.8333, 0.4281], ["N", 0.5, 0.0, 0.4281], ["N", 0.6667, 0.3333, 0.4281], ["N", 0.8333, 0.6667, 0.4281], ["N", 0.8333, 0.1667, 0.4281], ["Ga", 0.0, 0.5, 0.3854], ["Ga", 0.1667, 0.8333, 0.3854], ["Ga", 0.0, 0.0, 0.3854], ["Ga", 0.1667, 0.3333, 0.3854], ["Ga", 0.3333, 0.6667, 0.3854], ["Ga", 0.3333, 0.1667, 0.3854], ["Ga", 0.5, 0.5, 0.3854], ["Ga", 0.6667, 0.8333, 0.3854], ["Ga", 0.5, 0.0, 0.3854], ["Ga", 0.6667, 0.3333, 0.3854], ["Ga", 0.8333, 0.6667, 0.3854], ["Ga", 0.8333, 0.1667, 0.3854], ["N", 0.1667, 0.6667, 0.3714], ["N", 0.3333, 1.0, 0.3714], ["N", 0.1667, 0.1667, 0.3714], ["N", 0.3333, 0.5, 0.3714], ["N", 0.5, 0.8333, 0.3714], ["N", 0.5, 0.3333, 0.3714], ["N", 0.6667, 0.6667, 0.3714], ["N", 0.8333, 1.0, 0.3714], ["N", 0.6667, 0.1667, 0.3714], ["N", 0.8333, 0.5, 0.3714], ["N", 0.0, 0.8333, 0.3714], ["N", 1.0, 0.3333, 0.3714], ["H", 0.3333, 1.0, 0.3492], ["H", 0.1667, 0.1667, 0.3492], ["H", 0.3333, 0.5, 0.3492], ["H", 0.5, 0.8333, 0.3492], ["H", 0.6667, 0.6667, 0.3492], ["H", 0.6667, 0.1667, 0.3492], ["H", 0.8333, 0.5, 0.3492], ["H", 0.0, 0.8333, 0.3492], ["H", 1.0, 0.3333, 0.3492], ["Ga", 0.0002, 0.5002, 0.0026], ["Ga", 0.161, 0.8336, 0.9979], ["Ga", 0.9985, 0.0016, 0.0032], ["Ga", 0.1595, 0.3292, 0.9972], ["Ga", 0.3309, 0.6614, 0.9981], ["Ga", 0.3387, 0.1648, 0.9978], ["Ga", 0.4926, 0.4973, 0.002], ["Ga", 0.6655, 0.8357, 0.999], ["Ga", 0.494, 0.9909, 0.9984], ["Ga", 0.6641, 0.3349, 0.0008], ["Ga", 0.83, 0.6696, 0.0029], ["Ga", 0.825, 0.1605, 0.9999], ["N", 0.1692, 0.671, 0.0128], ["N", 0.3303, 0.9965, 0.0124], ["N", 0.1722, 0.1687, 0.0123], ["N", 0.3245, 0.4956, 0.0141], ["N", 0.4957, 0.8283, 0.0134], ["N", 0.4954, 0.3313, 0.0148], ["N", 0.6607, 0.666, 0.014], ["N", 0.8303, 0.0005, 0.0155], ["N", 0.6585, 0.1624, 0.013], ["N", 0.8325, 0.5028, 0.0155], ["N", 0.9996, 0.8331, 0.0151], ["N", 0.9944, 0.3276, 0.0142], ["Ga", 0.1683, 0.6684, 0.0559], ["Ga", 0.3331, 0.9998, 0.0557], ["Ga", 0.1691, 0.1686, 0.0557], ["Ga", 0.3311, 0.4994, 0.0563], ["Ga", 0.4993, 0.8325, 0.056], ["Ga", 0.499, 0.3326, 0.0568], ["Ga", 0.6656, 0.667, 0.0567], ["Ga", 0.8324, 0.0002, 0.0572], ["Ga", 0.6655, 0.1657, 0.056], ["Ga", 0.8331, 0.5002, 0.0574], ["Ga", 0.0009, 0.8332, 0.0572], ["Ga", 0.9995, 0.3316, 0.0565], ["N", 0.0, 0.5, 0.0706], ["N", 0.1667, 0.8333, 0.0706], ["N", 0.0, 0.0, 0.0706], ["N", 0.1667, 0.3333, 0.0706], ["N", 0.3333, 0.6667, 0.0706], ["N", 0.3333, 0.1667, 0.0706], ["N", 0.5, 0.5, 0.0706], ["N", 0.6667, 0.8333, 0.0706], ["N", 0.5, 0.0, 0.0706], ["N", 0.6667, 0.3333, 0.0706], ["N", 0.8333, 0.6667, 0.0706], ["N", 0.8333, 0.1667, 0.0706], ["Ga", 0.0, 0.5, 0.1133], ["Ga", 0.1667, 0.8333, 0.1133], ["Ga", 0.0, 0.0, 0.1133], ["Ga", 0.1667, 0.3333, 0.1133], ["Ga", 0.3333, 0.6667, 0.1133], ["Ga", 0.3333, 0.1667, 0.1133], ["Ga", 0.5, 0.5, 0.1133], ["Ga", 0.6667, 0.8333, 0.1133], ["Ga", 0.5, 0.0, 0.1133], ["Ga", 0.6667, 0.3333, 0.1133], ["Ga", 0.8333, 0.6667, 0.1133], ["Ga", 0.8333, 0.1667, 0.1133], ["N", 0.1667, 0.6667, 0.1273], ["N", 0.3333, 1.0, 0.1273], ["N", 0.1667, 0.1667, 0.1273], ["N", 0.3333, 0.5, 0.1273], ["N", 0.5, 0.8333, 0.1273], ["N", 0.5, 0.3333, 0.1273], ["N", 0.6667, 0.6667, 0.1273], ["N", 0.8333, 1.0, 0.1273], ["N", 0.6667, 0.1667, 0.1273], ["N", 0.8333, 0.5, 0.1273], ["N", 0.0, 0.8333, 0.1273], ["N", 1.0, 0.3333, 0.1273], ["Ga", 0.1667, 0.6667, 0.17], ["Ga", 0.3333, 1.0, 0.17], ["Ga", 0.1667, 0.1667, 0.17], ["Ga", 0.3333, 0.5, 0.17], ["Ga", 0.5, 0.8333, 0.17], ["Ga", 0.5, 0.3333, 0.17], ["Ga", 0.6667, 0.6667, 0.17], ["Ga", 0.8333, 1.0, 0.17], ["Ga", 0.6667, 0.1667, 0.17], ["Ga", 0.8333, 0.5, 0.17], ["Ga", 0.0, 0.8333, 0.17], ["Ga", 1.0, 0.3333, 0.17], ["N", 0.0, 0.5, 0.1839], ["N", 0.1667, 0.8333, 0.1839], ["N", 0.0, 0.0, 0.1839], ["N", 0.1667, 0.3333, 0.1839], ["N", 0.3333, 0.6667, 0.1839], ["N", 0.3333, 0.1667, 0.1839], ["N", 0.5, 0.5, 0.1839], ["N", 0.6667, 0.8333, 0.1839], ["N", 0.5, 0.0, 0.1839], ["N", 0.6667, 0.3333, 0.1839], ["N", 0.8333, 0.6667, 0.1839], ["N", 0.8333, 0.1667, 0.1839], ["Ga", 0.0, 0.5, 0.2266], ["Ga", 0.1667, 0.8333, 0.2266], ["Ga", 0.0, 0.0, 0.2266], ["Ga", 0.1667, 0.3333, 0.2266], ["Ga", 0.3333, 0.6667, 0.2266], ["Ga", 0.3333, 0.1667, 0.2266], ["Ga", 0.5, 0.5, 0.2266], ["Ga", 0.6667, 0.8333, 0.2266], ["Ga", 0.5, 0.0, 0.2266], ["Ga", 0.6667, 0.3333, 0.2266], ["Ga", 0.8333, 0.6667, 0.2266], ["Ga", 0.8333, 0.1667, 0.2266], ["N", 0.1667, 0.6667, 0.2406], ["N", 0.3333, 1.0, 0.2406], ["N", 0.1667, 0.1667, 0.2406], ["N", 0.3333, 0.5, 0.2406], ["N", 0.5, 0.8333, 0.2406], ["N", 0.5, 0.3333, 0.2406], ["N", 0.6667, 0.6667, 0.2406], ["N", 0.8333, 1.0, 0.2406], ["N", 0.6667, 0.1667, 0.2406], ["N", 0.8333, 0.5, 0.2406], ["N", 0.0, 0.8333, 0.2406], ["N", 1.0, 0.3333, 0.2406], ["H", 0.3333, 1.0, 0.2628], ["H", 0.1667, 0.1667, 0.2628], ["H", 0.3333, 0.5, 0.2628], ["H", 0.5, 0.8333, 0.2628], ["H", 0.6667, 0.6667, 0.2628], ["H", 0.6667, 0.1667, 0.2628], ["H", 0.8333, 0.5, 0.2628], ["H", 0.0, 0.8333, 0.2628], ["H", 1.0, 0.3333, 0.2628], ["O", 0.1979, 0.4741, 0.7493], ["N", 0.1335, 0.3318, 0.9556], ["O", 0.3068, 0.1652, 0.8562], ["O", 0.1355, 0.8568, 0.8625], ["N", 0.3706, 0.1529, 0.655], ["O", 0.3381, 0.4528, 0.7003], ["O", 0.2794, 0.9052, 0.7998], ["Al", 0.6338, 0.6546, 0.6663], ["Al", 0.4495, 0.0574, 0.7999], ["N", 0.4985, 0.4786, 0.8137], ["Al", 0.6292, 0.0988, 0.8446], ["O", 0.4544, 0.4647, 0.9621], ["Al", 0.5025, 0.3516, 0.9427], ["O", 0.3077, 0.6544, 0.8164], ["O", 0.8785, 0.1514, 0.6517], ["N", 0.5783, 0.0513, 0.6535], ["Al", 0.9316, 0.0085, 0.8846], ["O", 0.4493, 0.2286, 0.8001], ["O", 0.0533, 0.1632, 0.7483], ["Ta", 0.0313, 0.0524, 0.7853], ["Al", 0.74, 0.0527, 0.7867], ["Al", 0.0294, 0.1638, 0.6725], ["Al", 0.4751, 0.0338, 0.7214], ["Al", 0.2384, 0.9064, 0.7604], ["O", 0.8045, 0.2208, 0.702], ["O", 0.1925, 0.2218, 0.8008], ["O", 0.4461, 0.0335, 0.8436], ["Ta", 0.2218, 0.3444, 0.7299], ["O", 0.9348, 0.4602, 0.7494], ["O", 0.8091, 0.4922, 0.7016], ["O", 0.682, 0.3536, 0.6508], ["O", 0.873, 0.9109, 0.7587], ["N", 0.8846, 0.0194, 0.7001], ["O", 0.1813, 0.8271, 0.6536], ["Al", 0.2079, 0.7203, 0.8022], ["Ta", 0.1162, 0.8417, 0.917], ["Al", 0.4422, 0.0642, 0.9346], ["Ta", 0.9772, 0.7751, 0.8365], ["Al", 0.1138, 0.5696, 0.7382], ["O", 0.3193, 0.9945, 0.9048], ["O", 0.8125, 0.1614, 0.9587], ["O", 0.9808, 0.9812, 0.9643], ["Ta", 0.5436, 0.41, 0.7734], ["N", 0.017, 0.6477, 0.8127], ["N", 0.0113, 0.928, 0.9086], ["Al", 0.7382, 0.7732, 0.7783], ["Al", 0.9619, 0.3192, 0.9466], ["N", 0.5751, 0.6948, 0.8518], ["Al", 0.4103, 0.5924, 0.8304], ["N", 0.9518, 0.6435, 0.9109], ["N", 0.6861, 0.8638, 0.9588], ["O", 0.2787, 0.616, 0.6518], ["O", 0.1806, 0.7187, 0.762], ["Al", 0.0585, 0.5493, 0.9042], ["Ta", 0.7813, 0.6245, 0.7244], ["Al", 0.1546, 0.6604, 0.6676], ["O", 0.7006, 0.9984, 0.8534], ["O", 0.1422, 0.4355, 0.9014], ["N", 0.9817, 0.4871, 0.9621], ["O", 0.7858, 0.7264, 0.8111], ["Ta", 0.3043, 0.4472, 0.9337], ["N", 0.693, 0.8438, 0.6579], ["O", 0.6092, 0.135, 0.9171], ["O", 0.669, 0.3997, 0.7467], ["Ta", 0.0894, 0.3669, 0.8606], ["O", 0.989, 0.5389, 0.6505], ["Al", 0.7559, 0.3261, 0.7233], ["O", 0.6267, 0.0983, 0.8048], ["O", 0.3987, 0.1711, 0.9567], ["O", 0.5699, 0.2072, 0.7066], ["Ta", 0.2189, 0.0124, 0.6758], ["O", 0.3368, 0.634, 0.9576], ["Al", 0.9064, 0.5519, 0.7788], ["O", 0.0511, 0.9321, 0.8112], ["Ta", 0.8565, 0.4352, 0.8376], ["Al", 0.6608, 0.5994, 0.835], ["Al", 0.8259, 0.5156, 0.6632], ["O", 0.3811, 0.3445, 0.7529], ["O", 0.8997, 0.0802, 0.8037], ["O", 0.4808, 0.9577, 0.9572], ["O", 0.2163, 0.7132, 0.9114], ["O", 0.8866, 0.3683, 0.9156], ["O", 0.541, 0.8597, 0.9097], ["Al", 0.7191, 0.8713, 0.8358], ["Al", 0.9017, 0.1657, 0.7253], ["O", 0.3026, 0.9585, 0.7063], ["Ta", 0.3395, 0.2861, 0.8261], ["O", 0.1746, 0.3168, 0.651], ["O", 0.065, 0.2892, 0.7036], ["O", 0.02, 0.1842, 0.8705], ["O", 0.1411, 0.628, 0.7035], ["Al", 0.8747, 0.8716, 0.6735], ["O", 0.4037, 0.6063, 0.9061], ["N", 0.0399, 0.0002, 0.6542], ["O", 0.8854, 0.6759, 0.7592], ["O", 0.1547, 0.8522, 0.957], ["O", 0.6817, 0.4323, 0.9087], ["O", 0.9741, 0.3512, 0.8274], ["O", 0.6402, 0.6347, 0.7041], ["O", 0.4265, 0.0275, 0.7583], ["O", 0.9245, 0.8035, 0.7071], ["Al", 0.3769, 0.7393, 0.9256], ["O", 0.7883, 0.1433, 0.7544], ["O", 0.1625, 0.107, 0.7034], ["O", 0.6638, 0.8655, 0.7962], ["N", 0.8058, 0.5899, 0.8543], ["O", 0.6333, 0.6071, 0.7606], ["O", 0.7104, 0.705, 0.9067], ["O", 0.0204, 0.5082, 0.8667], ["Al", 0.6694, 0.0013, 0.9348], ["O", 0.4783, 0.5292, 0.6494], ["Al", 0.5509, 0.1953, 0.6678], ["Al", 0.7842, 0.6058, 0.8932], ["Al", 0.3093, 0.4781, 0.6645], ["Ta", 0.7003, 0.0189, 0.679], ["O", 0.5726, 0.9548, 0.7102], ["Al", 0.3084, 0.0099, 0.8661], ["Ta", 0.8412, 0.5164, 0.9461], ["O", 0.376, 0.3427, 0.9163], ["O", 0.1261, 0.9739, 0.7547], ["Ta", 0.8379, 0.8614, 0.9403], ["O", 0.2759, 0.4191, 0.8456], ["O", 0.8737, 0.8884, 0.8548], ["N", 0.8022, 0.6657, 0.6541], ["O", 0.7612, 0.4343, 0.8014], ["Al", 0.0049, 0.9811, 0.7267], ["Al", 0.7167, 0.2924, 0.8993], ["N", 0.6644, 0.3812, 0.9616], ["Al", 0.572, 0.7292, 0.892], ["O", 0.8161, 0.9985, 0.9129], ["N", 0.7207, 0.2809, 0.8594], ["O", 0.837, 0.6852, 0.9611]]}, "definitions": "The barrier for holes is the channel's valence edge less the insulator's, and that for electrons is the insulator's conduction edge less the channel's. By our own rule, the glass's valence edge passes over one filled level for every 20 anions, which in oxides usually puts it 0.2 to 0.7 eV under the highest, and with nitrogen can put it further. Its conduction edge passes over up to as many empty levels that are spread over fewer than ten atoms.", "run_times": ["r²SCAN and HSE06 on the channel's crystal (4 atoms): 11 s on 16 vCPUs (Intel Xeon).", "melt, quench and vibrations of the glass with PET-MAD, 6 runs (116 atoms): 1,038 to 3,293 s each on 4 vCPUs (AMD EPYC, Intel Xeon).", "r²SCAN relaxation of the glass in the DFT code, 6 runs (116 atoms): 190 to 523 s each on 16 vCPUs (Intel Xeon).", "levels of the glass in the DFT code, once with HSE06 and twice with dielectric-dependent PBE0, 6 runs (116 atoms): 250 to 415 s each on 16 vCPUs (Intel Xeon).", "melt and quench of the insulator on the channel with PET-MAD, 10 runs (300 atoms): 1,375 to 2,218 s each on 16 vCPUs (AMD EPYC).", "r²SCAN relaxation of the stack in the DFT code, 10 runs (390 atoms): 388 to 850 s each on 16 vCPUs (Intel Xeon)."]}